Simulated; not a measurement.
{"formula": "ZnIr2S4", "space_group": "Fd-3m", "property": "lattice thermal conductivity", "of": {"temperature_K": 300}, "method": {"name": "the phonons' Boltzmann equation with three-phonon, four-phonon and isotope scattering, and wave-like tunnelling between branches, on forces from r²SCAN", "program": "The DFT code, phono3py 4.13 and FourPhonon 1.3, with our own scripts for the force constants", "known_error": "In our test of r²SCAN near 300 K on 44 crystals that are bonded in three dimensions, it lay typically 13% above single crystals' measured values and 50% above polycrystals', and one in ten was off by a factor of 2."}, "notes": ["The conductivity is a mean over directions, for the perfect lattice as it is at 0 K, whether or not that survives to this temperature.", "The force constants were fitted to the forces in 44 randomly displaced supercells, with Born charges found by perturbation theory with r²SCAN.", "The strongest bonds set the cubic forces' share, which says little of a loosely held atom.", "The carriers' medians are weighted by the heat that each mode carries, and that of the free path needn't be the product of the other two. These medians follow whichever modes still carry the heat, so more scattering can raise them.", "Branches are counted from the lowest at each wavevector.", "The phonons' mesh has 729 wavevectors, and a listed mode's share of the heat is that of all its equivalent wavevectors together. The modes nearest Γ also stand for the longer waves that the mesh misses, so their shares, and those of the lowest frequencies, depend on the mesh.", "Tunnelling between branches is in the conductivity, and is left out of the shares of the heat and of the medians.", "The crystal is taken as perfectly ordered, and any mixing of its elements on one kind of site, as in a solid solution, would usually lower the conductivity, and greatly if their masses differ widely.", "Wavevectors q are in the reciprocal axes of the conventional cell.", "The values leave out spin–orbit coupling.", "The remaining notes are on the crystal's structure and ground state.", "The gap in r²SCAN is typically 20 to 30% too narrow, by our tests."], "values": {"conductivity_W_per_m_K": 30, "isotopically_pure_conductivity_W_per_m_K": 31, "conductivity_in_100_nm_grains_W_per_m_K": 9.8, "frequency_below_which_heat_is_carried_in_100_nm_grains_cm-1": {"50%": 75, "90%": 152}, "percent_of_heat_by_the_lowest_three_branches_in_100_nm_grains": 71, "lattice_thermal_diffusivity_mm2_per_s": 15, "isochoric_heat_capacity_MJ_per_m3_K": 2.03, "heat_carriers": {"median_free_path_nm": 200, "median_speed_km_per_s": 2.7, "median_lifetime_ps": 76, "percent_of_heat_capacity_that_carries_half_the_heat": 1.3}, "frequency_below_which_heat_is_carried_cm-1": {"50%": 59, "90%": 101}, "percent_of_heat_by_frequency_cm-1": {"0 to 20": 11, "20 to 40": 21, "40 to 60": 21, "60 to 80": 26, "80 to 100": 11, "100 to 120": 5, "120 to 140": 1, "over 140": 4}, "percent_of_heat_by_branch": {"1": 34, "2": 33, "3": 22, "4": 2, "5": 2, "6": 2, "7 to 42": 6}, "modes_that_carry_the_most_heat": [{"branch": 2, "at": "q = (1/9, 1/9, 1/9)", "equivalent_wavevectors": 8, "frequency_cm-1": 17, "speed_km_per_s": 2.6, "lifetime_ps": 740, "percent_of_heat": 5.8}, {"branch": 1, "at": "q = (1/9, 1/9, 1/9)", "equivalent_wavevectors": 8, "frequency_cm-1": 17, "speed_km_per_s": 2.6, "lifetime_ps": 740, "percent_of_heat": 5.8}, {"branch": 3, "at": "q = (1/3, 1/9, 1/9)", "equivalent_wavevectors": 24, "frequency_cm-1": 60, "speed_km_per_s": 4.6, "lifetime_ps": 79, "percent_of_heat": 3.9}, {"branch": 1, "at": "q = (2/9, 2/9, 0)", "equivalent_wavevectors": 12, "frequency_cm-1": 27, "speed_km_per_s": 2.7, "lifetime_ps": 360, "percent_of_heat": 3.5}, {"branch": 3, "at": "q = (1/9, 1/9, 1/9)", "equivalent_wavevectors": 8, "frequency_cm-1": 33, "speed_km_per_s": 5.0, "lifetime_ps": 120, "percent_of_heat": 3.3}, {"branch": 1, "at": "q = (1/3, 1/9, 1/9)", "equivalent_wavevectors": 24, "frequency_cm-1": 34, "speed_km_per_s": 2.9, "lifetime_ps": 140, "percent_of_heat": 2.7}, {"branch": 2, "at": "q = (1/3, 1/9, 1/9)", "equivalent_wavevectors": 24, "frequency_cm-1": 34, "speed_km_per_s": 2.7, "lifetime_ps": 130, "percent_of_heat": 2.3}, {"branch": 3, "at": "q = (2/9, 0, 0)", "equivalent_wavevectors": 6, "frequency_cm-1": 36, "speed_km_per_s": 4.8, "lifetime_ps": 120, "percent_of_heat": 2.2}], "heat_capacity_weighted_anharmonic_linewidth_percent_of_frequency": 0.38, "cubic_forces_at_classical_thermal_displacements_percent_of_harmonic": 13, "four_phonon_percent_of_heat_carrying_phonons_scattering": 6, "tunnelling_percent_of_conductivity": 1}, "structure": {"origin_choice": 2, "cell": {"a": 9.996}, "sites": [["Zn", "8a", 0.125, 0.125, 0.125], ["Ir", "16d", 0.5, 0.5, 0.5], ["S", "32e", 0.2633, 0.2633, 0.2633]], "relaxed_in": "r²SCAN", "starting_structure": "a calculated one from the Open Quantum Materials Database"}, "ground_state": {"method": "r²SCAN", "program": "dft", "energy_above_hull_meV_per_atom": 3, "magnetic_order": "none"}, "notes_on_the_results": {"notes": ["The conductivity would be 6% higher without four-phonon scattering, and unchanged in the relaxation-time approximation.", "Our own correction for the longest sound waves, which phono3py's mesh samples poorly, gives 11% of the conductivity.", "The grains' walls are taken to scatter every phonon. The conductivity in grains includes 0.30 W/(m K) of tunnelling, which was calculated again with the walls' scattering added to the modes' widths.", "By the fitted force constants, the lowest optical mode at Γ is 110 cm⁻¹, with 88% of its kinetic energy on Ir and 12% on S; and the lowest mode of the waves that double the cell, at L, is 65 cm⁻¹, moving the atoms mostly across the wavevector, with 72% of its kinetic energy on Ir and 21% on S. A mode can be low because its atoms are heavy, so these shares needn't show which atom is held most loosely.", "A separate calculation of its harmonic spectrum, by frozen waves, found no imaginary mode at its own wavevectors."]}, "run_times": {"this_property": ["Drawing of randomly displaced supercells: 2 s on 4 vCPUs (Intel Xeon).", "r²SCAN single point, 48 runs: from 8 s (42 atoms, 9 k-points) to 28 s (70 atoms, 12 k-points) on 16 vCPUs (AMD EPYC), summing to 12 min.", "r²SCAN DFPT permittivity and Born charges with their ground state (14 atoms, 5×5×5 k-mesh, further k-points of its own for the field's response): 16 s on 16 vCPUs (AMD EPYC).", "phono3py and FourPhonon, phonon Boltzmann transport with three-phonon scattering and randomly sampled four-phonon processes, after a fit of force constants to given forces (14 atoms, 729 three-phonon q-points): 98 s on 16 vCPUs (AMD EPYC).", "Together these used 3.8 vCPU-hours."]}}